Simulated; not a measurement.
{"formula": "Rb2NaAcCl6", "space_group": "P2_1/c", "property": "Bader charges", "method": {"name": "r²SCAN+rVV10, with Bader's analysis of the density", "program": "our DFT code", "known_error": "In our tests on over 100 crystals, our DFT code's and VASP's mean charges of an element differed by 0.01 e in the median, and by about 0.3 e at most, in perchlorates, where our DFT code's match a calculation with all the electrons."}, "notes": ["A Bader charge is not an oxidation state: in a salt it's usually smaller, and in an alloy it also counts how the atoms share the space.", "Our own script averages the atoms' charges, and gives any maximum of the density on a bond between two like atoms of a non-metal or metalloid to those atoms.", "The values leave out spin–orbit coupling.", "The remaining notes are on the crystal's structure and ground state.", "The gap of a halide in r²SCAN+rVV10 is typically 25 to 35% too narrow, by our tests."], "values": {"mean_charges_e": {"Rb": 0.87, "Na": 0.89, "Ac": 2.24, "Cl": -0.81}, "mean_basin_volumes_Å3": {"Rb": 28.7, "Na": 9.1, "Ac": 24.1, "Cl": 37.3}}, "structure": {"cell": {"a": 7.47, "b": 7.884, "c": 12.966, "beta": 123.8}, "sites": [["Rb", "4e", 0.2223, 0.0719, 0.7475], ["Na", "2a", 0, 0, 0], ["Ac", "2d", 0.5, 0, 0.5], ["Cl", "4e", 0.139, 0.2009, 0.4498], ["Cl", "4e", 0.2511, 0.6969, 0.4495], ["Cl", "4e", 0.3442, 0.0277, 0.2432]], "relaxed_in": "r²SCAN+rVV10", "starting_structure": "a calculated one from the Alexandria database"}, "ground_state": {"method": "r²SCAN+rVV10", "program": "our DFT code", "energy_above_hull_meV_per_atom": 61, "magnetic_order": "none"}, "run_times": {"this_property": ["Our DFT code, r²SCAN+rVV10 single point with Bader charges (20 atoms, 72 k-points): 34 s on 16 vCPUs (Intel Xeon)."]}}